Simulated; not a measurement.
{"formula": "K2CeAcSe4", "space_group": "P2/m", "property": "Bader charges", "method": {"name": "r²SCAN+rVV10, with Bader's analysis of the density", "program": "our DFT code", "known_error": "In our tests on over 100 crystals, our DFT code's and VASP's mean charges of an element differed by 0.01 e in the median, and by about 0.3 e at most, in perchlorates, where our DFT code's match a calculation with all the electrons."}, "notes": ["A Bader charge is not an oxidation state: in a salt it's usually smaller, and in an alloy it also counts how the atoms share the space.", "Our own script averages the atoms' charges, and gives any maximum of the density on a bond between two like atoms of a non-metal or metalloid to those atoms.", "The values leave out spin–orbit coupling.", "The remaining notes are on the crystal's structure and ground state.", "r²SCAN leaves the 4f electron of trivalent Ce at the Fermi level, which can make an insulator a metal. A partly filled 4f shell has several states in r²SCAN, and a calculation can end in one that is up to 0.1 eV per atom above the lowest.", "r²SCAN+rVV10 can choose the wrong magnetic order, or give one to a crystal that really has none."], "caution": "The crystal's structure or ground state is in some doubt; see the notes after the results.", "structure": {"cell": {"a": 7.731, "b": 4.46, "c": 7.982, "beta": 108.89}, "sites": [["K", "1a", 0, 0, 0], ["K", "1e", 0.5, 0.5, 0], ["Ce", "1f", 0, 0.5, 0.5], ["Ac", "1g", 0.5, 0, 0.5], ["Se", "2m", 0.2301, 0, 0.7154], ["Se", "2n", 0.2504, 0.5, 0.2796]], "relaxed_in": "r²SCAN+rVV10", "starting_structure": "a calculated one from the Alexandria database"}, "values": {"mean_charges_e": {"K": 0.8, "Ce": 1.83, "Ac": 1.99, "Se": -1.36}, "mean_basin_volumes_Å3": {"K": 22.0, "Ce": 21.9, "Ac": 25.8, "Se": 42.2}}, "ground_state": {"method": "r²SCAN+rVV10", "program": "our DFT code", "energy_above_hull_meV_per_atom": 6, "magnetic_order": "antiferromagnetic", "kind_of_order_is_decided_in_this_method": false}, "notes_on_the_results": {"notes": ["The remaining notes are on the crystal's structure and ground state.", "The magnetic order is undecided, since the lowest states are too close to rank with confidence.", "The gap depends on the order: in r²SCAN+rVV10 and on the same k-points, another state, with a net moment of 1.0 μB per formula unit, has a gap that is 0.08 eV narrower.", "Beside the open 4f shell of trivalent Ce, the gap in r²SCAN+rVV10 usually opens at the 4f levels, and one of this size was typically a third of HSE06's in our tests."]}, "run_times": {"this_property": ["Our DFT code, r²SCAN+rVV10 single point with Bader charges (16 atoms, 72 k-points, spin-polarised): 96 s on 16 vCPUs (Intel Xeon)."]}}